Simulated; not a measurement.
{"material": "amorphous Si₇₄H₂₆ at 1.964 g/cm³", "family": "covalent amorphous films", "design": {"base": "Si", "second": "H", "second_percent": 26, "third": null, "third_percent": 0, "fourth": null, "fourth_percent": 0, "packing": 89}, "nominal_atomic_percent": {"H": 26.0, "Si": 74.0}, "method": "One cell of this glass, which learned potentials quenched from the melt and DFT then relaxed. One cell's values scatter about the glass's. Springs hindered gas molecules from forming while it was hot, and where there is Si they also hinder any O from bonding to C or H. The density is an input. So fast a quench leaves far more dangling bonds than a real film has, and the composition may really crystallise or unmix. VASP then calculated the cells in r²SCAN+rVV10 at one k-point, without spin. A cell counts as relaxed if no force is over 0.15 eV/Å. A learned potential proposes how the ions follow a strain or a field, and directions in which it slides are pinned. That can leave one cell's modulus a fifth too high. The moduli are Voigt's averages, an upper bound. Neighbours are counted within 0.4 Å of the sum of their covalent radii but not across four-membered rings, and their means are over the atoms other than hydrogen. The mean bond length averages each kind of bond's median, and leaves out bonds to hydrogen. The formation energy is from the elements' crystals and molecules, whose runs had their own cutoff and k-meshes, with no correction. The electrons' responses are plain r²SCAN's. The spectrum is of independent electrons on a finer mesh, with the empty bands raised by HSE06's shift. The index is at 633 nm, from ε∞ in a finite field, with that spectrum's dispersion. A defect's absorption can pull a cell's index below √ε∞.", "check_against_measurements": {"summary": "Against measurements on deposited films, at their measured densities, this method's mean error, and its root-mean-square error in a change, were: Young's modulus 15% high and 31% (9 cases, and 4 with no value); index 31% high and 76% (10 cases, and 7 with no value); dielectric constant κ 4% low and 23% (13 cases, and 1 with no value). Over amorphous materials of all sorts, they were 1% high and 2% for 50 bond lengths, and 1% high and 13% for 53 coordination numbers. The index did no better than predicting no change. No formation energy or thermal conductivity was compared.", "properties": {"Young's modulus": {"bar": "missed, with an error in a change of 31%, against a bar of 22% and 143% for predicting no change", "least_change_taken_as_resolved": "37%"}, "dielectric constant κ": {"bar": "missed, with an error in a change of 23%, against a bar of 15% and 40% for predicting no change", "least_change_taken_as_resolved": "27%"}, "mean bond length": {"bar": "missed, with an error in a change of 2.7% among films, against a bar of 2% and 22% for predicting no change", "least_change_taken_as_resolved": "4%"}, "mean coordination number": {"bar": "missed, with an error in a change of 13% (15% among films), against a bar of 10% and 69% for predicting no change", "least_change_taken_as_resolved": "17%"}}, "failed": {"refractive index": "an error in a change of 76%, against a bar of 3.5% and 18% for predicting no change"}}, "atoms_in_the_cell": {"H": 32, "Si": 91}, "density_g_per_cm3": 1.964, "youngs_modulus_gpa": 76.77, "mean_coordination": 4.011, "mean_bond_length_angstrom": 2.363, "formation_energy_ev_per_atom": 0.199, "pressure_gpa": -0.673, "bulk_modulus_gpa": 46.858, "shear_modulus_gpa": 31.285, "failures": [], "structure_from_the_learned_potential": {"cubic_cell_side_angstrom": 12.982, "positions_angstrom": {"H": [[8.837, 5.691, 7.59], [10.376, 5.755, 9.331], [1.737, 2.519, 12.285], [8.284, 3.09, 5.344], [12.415, 3.725, 11.515], [9.459, 8.402, 6.994], [11.154, 8.318, 5.742], [12.035, 2.26, 10.189], [3.796, 5.288, 9.749], [7.895, 6.577, 12.323], [8.216, 2.054, 8.695], [7.208, 8.409, 0.087], [5.087, 8.652, 9.765], [3.993, 12.955, 9.878], [11.176, 4.736, 7.768], [9.376, 0.366, 1.645], [1.724, 10.475, 8.516], [5.016, 9.949, 7.834], [6.176, 12.414, 9.784], [7.957, 12.396, 0.02], [2.185, 10.26, 1.039], [6.896, 7.129, 9.891], [10.116, 4.296, 11.081], [5.486, 12.489, 12.108], [3.95, 2.95, 8.984], [3.401, 9.072, 0.436], [3.829, 6.501, 4.53], [6.129, 3.393, 8.465], [7.018, 10.603, 12.304], [5.189, 2.875, 10.929], [2.869, 8.773, 8.653], [5.499, 6.684, 11.918]], "Si": [[10.098, 10.858, 5.382], [3.064, 1.542, 2.85], [12.387, 4.196, 7.099], [10.04, 9.345, 12.183], [9.963, 9.066, 9.879], [2.674, 2.264, 6.093], [7.516, 5.81, 2.381], [7.87, 2.599, 12.816], [4.257, 5.449, 6.689], [5.32, 11.409, 3.347], [6.051, 3.957, 7.086], [1.912, 7.345, 2.364], [12.381, 6.827, 11.599], [4.665, 6.555, 0.165], [10.728, 0.082, 11.934], [8.418, 0.323, 11.933], [6.533, 9.391, 3.147], [0.474, 4.735, 11.188], [1.875, 3.994, 0.005], [9.068, 12.87, 4.663], [1.105, 4.135, 8.87], [3.034, 11.382, 3.819], [5.539, 2.733, 12.374], [2.693, 7.791, 0.154], [0.635, 11.802, 6.034], [11.601, 11.454, 7.142], [11.932, 10.043, 9.033], [12.768, 7.965, 8.314], [12.547, 7.895, 6.049], [10.547, 5.757, 3.979], [4.213, 3.561, 2.891], [11.589, 10.986, 12.638], [8.863, 6.124, 0.382], [2.87, 5.654, 8.629], [2.676, 0.219, 9.218], [0.489, 3.798, 1.948], [7.63, 5.629, 6.707], [8.588, 9.558, 6.619], [6.916, 2.497, 5.5], [10.845, 0.525, 7.929], [11.088, 7.023, 9.644], [0.796, 1.75, 3.23], [10.476, 9.844, 3.216], [0.241, 8.9, 2.883], [6.152, 0.285, 2.195], [7.143, 8.376, 5.184], [7.944, 9.693, 0.042], [7.653, 12.219, 9.857], [11.715, 2.046, 6.354], [11.23, 7.679, 2.649], [7.993, 9.938, 8.929], [5.72, 7.384, 2.133], [11.894, 1.275, 0.553], [0.938, 12.807, 10.667], [3.865, 7.646, 3.588], [3.207, 9.396, 5.031], [8.354, 12.622, 2.458], [3.071, 4.354, 4.84], [6.159, 2.368, 3.304], [9.623, 4.12, 12.479], [1.947, 7.732, 9.166], [8.342, 6.368, 4.562], [5.495, 12.184, 5.562], [7.823, 3.435, 2.131], [5.939, 7.248, 6.894], [0.245, 10.551, 11.007], [7.412, 0.371, 6.197], [8.434, 10.339, 2.204], [5.051, 0.524, 0.121], [11.28, 3.457, 1.069], [11.868, 0.788, 10.016], [1.759, 11.413, 1.861], [10.614, 1.6, 4.286], [1.227, 5.347, 3.573], [2.679, 2.406, 8.44], [12.313, 11.046, 1.961], [1.112, 1.039, 12.658], [10.019, 3.547, 3.024], [2.874, 0.28, 0.932], [3.662, 0.473, 4.86], [2.303, 11.538, 7.648], [12.545, 5.692, 5.232], [6.319, 8.222, 9.055], [0.699, 1.192, 5.499], [10.801, 7.44, 0.327], [12.007, 0.376, 2.699], [4.237, 10.61, 6.751], [1.223, 8.33, 11.349], [0.874, 9.563, 5.063], [4.17, 4.278, 0.601], [8.508, 0.658, 8.241]]}}, "structure_relaxed_by_dft": {"cubic_cell_side_angstrom": 12.982, "positions_angstrom": {"H": [[8.798, 5.681, 7.654], [10.382, 5.776, 9.336], [1.764, 2.505, 12.174], [8.293, 3.1, 5.327], [12.396, 3.699, 11.56], [9.433, 8.399, 7.011], [11.121, 8.29, 5.794], [12.05, 2.26, 10.182], [3.802, 5.272, 9.818], [7.884, 6.555, 12.34], [8.263, 2.076, 8.692], [7.158, 8.385, 0.054], [5.072, 8.668, 9.813], [3.992, 12.959, 9.883], [11.175, 4.807, 7.745], [9.404, 0.315, 1.631], [1.679, 10.472, 8.485], [5.001, 9.902, 7.782], [6.161, 12.454, 9.742], [7.962, 12.378, 0.028], [2.118, 10.356, 0.874], [6.912, 7.136, 9.889], [10.181, 4.39, 11.108], [5.557, 12.561, 12.066], [3.934, 2.953, 9.026], [3.411, 9.104, 0.508], [3.885, 6.476, 4.577], [6.106, 3.291, 8.442], [6.997, 10.61, 12.275], [5.191, 2.952, 10.917], [2.889, 8.788, 8.658], [5.52, 6.631, 11.915]], "Si": [[10.074, 10.835, 5.367], [3.078, 1.548, 2.865], [12.383, 4.217, 7.102], [10.013, 9.351, 12.191], [9.955, 9.09, 9.883], [2.709, 2.249, 6.101], [7.516, 5.787, 2.41], [7.912, 2.612, 12.765], [4.248, 5.442, 6.731], [5.32, 11.398, 3.333], [6.048, 3.925, 7.091], [1.937, 7.33, 2.382], [12.377, 6.834, 11.611], [4.663, 6.549, 0.151], [10.741, 0.077, 11.936], [8.425, 0.299, 11.929], [6.499, 9.381, 3.141], [0.447, 4.714, 11.193], [1.87, 3.927, 12.973], [9.063, 12.865, 4.661], [1.102, 4.138, 8.879], [3.023, 11.371, 3.723], [5.575, 2.795, 12.356], [2.718, 7.818, 0.181], [0.656, 11.824, 5.993], [11.608, 11.446, 7.092], [11.931, 10.051, 9.015], [12.791, 7.959, 8.326], [12.541, 7.912, 6.059], [10.533, 5.768, 3.979], [4.215, 3.574, 2.91], [11.568, 10.981, 12.681], [8.857, 6.125, 0.408], [2.886, 5.653, 8.688], [2.675, 0.215, 9.215], [0.488, 3.758, 1.98], [7.604, 5.62, 6.754], [8.566, 9.568, 6.631], [6.925, 2.487, 5.481], [10.861, 0.514, 7.919], [11.092, 7.046, 9.646], [0.794, 1.705, 3.231], [10.43, 9.832, 3.198], [0.268, 8.892, 2.829], [6.16, 0.282, 2.193], [7.119, 8.377, 5.189], [7.894, 9.675, 0.031], [7.638, 12.239, 9.843], [11.691, 2.068, 6.35], [11.224, 7.683, 2.661], [7.972, 9.959, 8.939], [5.712, 7.344, 2.142], [11.892, 1.269, 0.584], [0.947, 12.796, 10.688], [3.882, 7.612, 3.616], [3.195, 9.403, 4.991], [8.354, 12.608, 2.451], [3.078, 4.355, 4.864], [6.158, 2.36, 3.288], [9.678, 4.142, 12.49], [1.973, 7.744, 9.188], [8.334, 6.357, 4.605], [5.516, 12.17, 5.546], [7.82, 3.424, 2.101], [5.925, 7.257, 6.912], [0.214, 10.547, 11.026], [7.416, 0.362, 6.198], [8.392, 10.315, 2.2], [5.125, 0.585, 0.092], [11.296, 3.457, 1.093], [11.883, 0.784, 10.015], [1.727, 11.493, 1.748], [10.61, 1.597, 4.276], [1.248, 5.343, 3.57], [2.673, 2.408, 8.445], [12.266, 11.001, 2.008], [1.126, 1.021, 12.722], [10.01, 3.551, 3.034], [2.974, 0.322, 0.921], [3.674, 0.446, 4.851], [2.297, 11.535, 7.637], [12.553, 5.701, 5.217], [6.297, 8.235, 9.077], [0.693, 1.236, 5.521], [10.799, 7.44, 0.343], [11.997, 0.323, 2.713], [4.227, 10.602, 6.719], [1.23, 8.341, 11.372], [0.858, 9.565, 5.025], [4.17, 4.279, 0.622], [8.531, 0.673, 8.231]]}}, "run_times": ["melt and quenches on learned NEPs in LAMMPS, and an anneal on PET-MAD-S 1.6, 6 runs (123 atoms): 5,566 to 6,743 s each on 4 vCPUs (AMD EPYC).", "r²SCAN+rVV10 relaxation in VASP, 6 runs (123 atoms): 261 to 683 s each on 16 vCPUs (AMD EPYC, Intel Xeon).", "r²SCAN response to a field in VASP, with no result, 3 runs: 70 to 120 s each on 16 vCPUs (AMD EPYC).", "r²SCAN+rVV10 elastic constants in VASP, 6 runs (123 atoms): 576 to 2,217 s each on 16 vCPUs (AMD EPYC, Intel Xeon).", "HSE06 levels in VASP, 4 runs (123 atoms): 368 to 613 s each on 16 vCPUs (AMD EPYC).", "r²SCAN optical spectrum in VASP, 4 runs (123 atoms): 284 to 437 s each on 16 vCPUs (AMD EPYC, Intel Xeon).", "r²SCAN response to a field in VASP (123 atoms): 2,533 s on 16 vCPUs (AMD EPYC).", "r²SCAN response to a field in VASP (again, by damped steps, as the Born charges had missed their sum rule) (123 atoms): 6,319 s on 16 vCPUs (AMD EPYC).", "r²SCAN+rVV10 force constants in VASP (123 atoms): 532 s on 16 vCPUs (AMD EPYC)."]}